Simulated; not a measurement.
{"formula": "La2Ir3AuSn4", "space_group": "P-4m2", "property": "Mössbauer parameters", "of": {"nucleus": "193Ir"}, "method": {"name": "r²SCAN", "program": "dft", "known_error": "These runs use's own PAW data, which differ from the ground state's."}, "notes": ["Spin–orbit coupling is left out, which can move the gradients at and beside Ir, Au and Sn. In our tests it moved some heavy elements' by next to nothing, and Bi's in Bi₂Se₃ by over half."], "caution": "Some of these results are doubtful; see the notes after them.", "structure": {"cell": {"a": 4.578, "c": 10.762}, "sites": [["La", "2g", 0, 0.5, 0.254], ["Ir", "1a", 0, 0, 0], ["Ir", "2g", 0, 0.5, 0.6273], ["Au", "1b", 0.5, 0.5, 0], ["Sn", "1c", 0.5, 0.5, 0.5], ["Sn", "1d", 0, 0, 0.5], ["Sn", "2g", 0, 0.5, 0.8665]], "relaxed_in": "r²SCAN", "starting_structure": "a calculated one from the Alexandria database"}, "values": {"sites": {"Ir1": {"isomer_shift_mm_per_s": -0.56, "quadrupole_splitting_mm_per_s": -1.19, "Vzz_1e21_V_per_m2": -7.72, "asymmetry": 0, "Vzz_axis": "along c"}, "Ir2": {"isomer_shift_mm_per_s": 0.19, "quadrupole_splitting_mm_per_s": 0.33, "Vzz_1e21_V_per_m2": 2.14, "asymmetry": 0.16, "Vzz_axis": "at right angles to c"}}, "mean_isomer_shift_mm_per_s": -0.06}, "ground_state": {"method": "r²SCAN", "program": "dft", "energy_above_hull_meV_per_atom": 47, "magnetic_order": "none"}, "notes_on_the_results": {"notes": ["The parameters are for atoms at rest. Velocities are for the γ ray of 73 keV. The splitting has the sign of eQVzz, for the ground level's tabulated quadrupole moment Q of +751 mb (Stone, IAEA, INDC(NDS)-0833, 2021). A site's number counts its element's sites in the structure's order.", "At Ir2, a coarser mesh of k-points changes the quadrupole splitting by 0.03 mm/s.", "By Löwdin's projections in the DFT code, Ir1's d orbitals hold 8.26 electrons, and dxy + dx²−y² − (dxz + dyz)/2 − dz² is −0.07, with z along the axis of Vzz; Ir2's d orbitals hold 8.24 electrons, and dxy + dx²−y² − (dxz + dyz)/2 − dz² is +0.03, with z along the axis of Vzz. These counts move charge from anions to cations, so they compare only between sites with like neighbours, and to about 0.03 electron. A positive imbalance makes Vzz more positive, but uneven p orbitals, which aren't counted, often outweigh it.", "The isomer shift is against Ir metal, from the density at the nucleus by a straight line that is fitted to the measured shifts of 7 sites. So few sites make the known error itself unsure, and five of them are complex ions, which we calculated in salts of our own choice."]}, "run_times": {"this_property": ["r²SCAN single point with electric field gradients (10 atoms, 1,690 k-points): 2.0 min on 4 vCPUs (Intel Xeon).", "r²SCAN single point with electric field gradients on a coarser k-mesh as a check (10 atoms, 784 k-points): 62 s on 4 vCPUs (Intel Xeon).", "r²SCAN single point (10 atoms, 384 k-points, spin-polarised): 63 s on 16 vCPUs (AMD EPYC).", "Together these used 29 vCPU-minutes."]}}